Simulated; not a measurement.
{"formula": "Ca2Ir3PtSi4", "space_group": "P-4m2", "property": "Bader charges", "method": {"name": "r²SCAN, with Bader's analysis of the density", "program": "our DFT code", "known_error": "In our tests on over 100 crystals, our DFT code's and VASP's mean charges of an element differed by 0.01 e in the median, and by about 0.3 e at most, in perchlorates, where our DFT code's match a calculation with all the electrons."}, "notes": ["Sites are numbered by element in the order of the structure's list, and are given only where an element's atoms differ by 0.05 e or more.", "A Bader charge is not an oxidation state: in a salt it's usually smaller, and in an alloy it also counts how the atoms share the space.", "Our own script averages the atoms' charges, and gives any maximum of the density on a bond between two like atoms of a non-metal or metalloid to those atoms.", "Electrons between the atoms, as in an electride, count as an atom's unless the density has a maximum there.", "The values leave out spin–orbit coupling."], "structure": {"cell": {"a": 4.081, "c": 10.094}, "sites": [["Ca", "2g", 0, 0.5, 0.2543], ["Ir", "1a", 0, 0, 0], ["Ir", "2g", 0, 0.5, 0.6281], ["Pt", "1b", 0.5, 0.5, 0], ["Si", "1c", 0.5, 0.5, 0.5], ["Si", "1d", 0, 0, 0.5], ["Si", "2g", 0, 0.5, 0.8662]], "relaxed_in": "r²SCAN", "starting_structure": "a calculated one from the Alexandria database"}, "values": {"mean_charges_e": {"Ca": 1.42, "Ir": -1.95, "Pt": -1.28, "Si": 1.07}, "charges_of_unlike_sites_e": {"Ir1": -1.31, "Ir2": -2.27, "Si1": 1.21, "Si2": 1.21, "Si3": 0.94}, "mean_basin_volumes_Å3": {"Ca": 12.4, "Ir": 25.1, "Pt": 22.1, "Si": 11.5}}, "ground_state": {"method": "r²SCAN", "program": "our DFT code", "energy_above_hull_meV_per_atom": 69, "magnetic_order": "none"}, "run_times": {"this_property": ["Our DFT code, r²SCAN single point with Bader charges (10 atoms, 576 k-points): 77 s on 4 vCPUs (Intel Xeon)."]}}